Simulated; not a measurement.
{"subject": "A step of wet etching: the Si–O bond of Si(C₂H₅)(CH₃)₂–OSiH₃, attacked in water by OH⁻, with 3 further water molecules", "context": "The cluster is a free molecule that stands for one site of a silylated oxide or low-k film, with no lattice to hold it. The etchant is met in TMAH, KOH and ammonia baths. Clusters and etchants are crossed systematically, so this needn't be a workable etch, and one step's rate isn't a film's etch rate.", "cluster_smiles": "CC[Si:1](C)(C)[O:2][SiH3]", "etchant_smiles": "[OH-:3]", "numbered_atoms": "1 is the centre, 2 leaves it, and 3 or an atom like it attacks. Protons on N, O, S and halogens are free to move, so the names are of the starting forms.", "total_charge": -1, "method": {"search": "A learned potential (OrbMol-v2), with a correction for the solvent that we fitted to DFT, searched at random for the complexes, intermediates and saddles, with protons passing directly or by way of the other molecules. It kept only paths on which the named etchant breaks the named bond, though a water may bind the centre too, and which leave the cluster's other bonds whole. So an attack by another of the molecules, on another bond or on a capping group may be faster. Most of that search ran on a quicker network that we taught to copy the potential, which then refined the lowest. All structures are closed shells, so no path by way of radicals, or of the solid's own electrons and holes, was searched.", "structures_and_vibrations": "B3LYP-D4 in PySCF, in a C-PCM continuum of water with SMD's radii (but at least 2 Å for metals), then converged the lowest candidates, followed each saddle downhill to both its ends by relaxations in short steps, and gave the vibrations, by differences of its forces. Its basis is def2-SVP on H to F, and def2-TZVP on heavier atoms without the main groups' f functions, with diffuse functions on N, chalcogens and halogens. Every structure, vibration and energy here is from DFT or beyond. ", "energies": "Final energies are single points by PySCF, in the def2-TZVPD basis with density fitting, in SMD's continuum of water at 25 °C, with SMD18's radii for Br and I and at least 2 Å for each metal. Elements past Kr have def2's scalar-relativistic core potentials, and there is no other relativity, no spin–orbit coupling and no counterpoise correction. The second continuum is C-PCM, with 1.2 times the van der Waals radii (1.32 Å for H, and at least 2.4 Å for metals) and no surface tensions. The values in a vacuum are on the same structures. There most ions with two or more negative charges don't bind their last electrons, which only the basis holds in. CCSD(T) is a composite estimate of its basis limit in a vacuum, with ωB97M-V's solvation energy added: Hartree–Fock in quadruple zeta, MP2's correlation extrapolated from triple and quadruple zeta (both by PySCF), and Psi4's DLPNO-CCSD(T) less its local MP2 in triple zeta, with its normal cut-offs, but for a tight one on pairs and looser ones on triples. The bases are jun-cc-pV(n+d)Z for H, B to F and Al to Cl, cc-pwCVnZ for the d block, and aug-cc-pwCVnZ less its highest diffuse shell for the heavier p block, with core potentials from Cu on. The d block's outer cores and the heavier p block's d shells are correlated, and other cores are frozen. On 14 small reactions of ours, the local approximation was 0.014 eV (0.6% of their mean size) from canonical CCSD(T) on average, and at most 0.04 eV (3%), and bound every complex a little too weakly.", "charges_and_bond_orders": "Charges, Wiberg's bond orders (both in intrinsic atomic orbitals) and frontier levels are ωB97M-V's in SMD. Atoms are numbered by their lines in that point's own structure, and angles are in degrees.", "free_energies": "A free energy adds to each method's energy the zero-point and thermal terms of a rigid rotor and harmonic oscillator, with Grimme's free-rotor entropy for soft modes, at 1 mol/L. Each state is the lowest arrangement that was found for it, with no symmetry number or entropy of conformers, so values are for one bond. Changes of conformer and of hydrogen bonds, the moves of protons away from an intermediate's centre or within the reactants' and products' complexes, and a metal's uptake of water are all taken to be fast.", "barriers_and_rates": "The barrier is the largest rise in free energy along the path, from the separate reactants, their complex, or any intermediate that is reached before that rise's top. B3LYP-D4, with estimated thermal terms, judges which minima off the path are so reached. But where such a minimum seemed deep enough to raise the barrier, and its way in lay within about 30 kJ/mol of that top, ωB97M-V at 25 °C settles it for all methods. Every method's barrier is along the path that is lowest by ωB97M-V, which needn't be its own lowest. Rates are Eyring's, with no tunnelling or recrossing. The continuum is that of pure water at 25 °C at every temperature, which is a rough stand-in for a hot or concentrated bath, and its own entropy is counted in the energy. Bringing molecules together costs a gas's entropy here, so a barrier from the separate reactants probably grows too fast with temperature, by roughly 15 kJ/mol in 100 K, and these rates give no reliable activation energy."}, "known_errors": "These calculations missed their check against measurements, in every method. On 31 measured rates of molecules in water, ωB97M-V's barriers are 13 kJ/mol (17%) off on average, which is over a hundredfold in rate. It orders 49 of 53 clearly different pairs of molecules' rates rightly, but its differences are about as far off as the measured ones are large. Against 19 etch rates of Si, Ge and their compounds, each taken as one site's barrier, it's 27 kJ/mol (30%) off, and orders only 16 of 21 clear pairs rightly, so it doesn't predict selectivities. Its 22 activation energies are 30 kJ/mol (51%) too low on average. No molecule tested an oxidation, fluoride's attack on Si, or any bond of Si or Ge but Si–O, and nothing tested HfO₂, ZrO₂, a low-k film or any III–V compound but AlN. For Si–O bonds, ωB97M-V's barriers are 13 kJ/mol (19%) too high on average for four methylsiloxanes with H₃O⁺ and OH⁻, but 30 (30%) too low against six etch rates of silica. Water's own path also runs in such a bath, so a barrier above water's doesn't mean that this etchant slows the step. In our own tests, three new searches in place of the one, with an earlier and less thorough way of following them up, moved 102 barriers by 4 kJ/mol (6%) on average, 13 of them by over 10, and by at most 26. Converging and vibrating the structures again in a triple-zeta basis on every atom moved 21 smaller cases' barriers by 1.2 kJ/mol (1.4%) on average, and by at most 4. The forces leave out the grid's response. Adding it, on a finer grid, moved 34 structures' free energies by 0.3 kJ/mol on average (0.4% of a typical barrier), and by at most 3.", "separate_reactants": {"about": "The zero of every level is the cluster alone at 1 mol/L, and the etchant together with its waters at 1 mol/L, each in the continuum.", "cluster": {"centre": "Si3", "centre's_charge": 1.58, "centre's_neighbours": [{"atoms": "Si3–O6", "group": "O(Si), which leaves", "length_ang": 1.673, "bond_order": 0.7, "charge": -1.01, "hydrogen_bonds_accepted": 0}, {"atoms": "Si3–C2", "group": "CH₂(C)", "length_ang": 1.872, "bond_order": 0.81, "charge": -0.71, "angle_from_the_leaving_atom": 108}, {"atoms": "Si3–C4", "group": "CH₃", "length_ang": 1.865, "bond_order": 0.83, "charge": -0.91, "angle_from_the_leaving_atom": 108}, {"atoms": "Si3–C5", "group": "CH₃", "length_ang": 1.863, "bond_order": 0.84, "charge": -0.91, "angle_from_the_leaving_atom": 106}], "highest_filled_eV": -9.858, "lowest_empty_eV": 1.042}, "etchant_with_its_waters": {"molecules": "OH⁻ + 3 H₂O", "highest_filled_eV": -9.85}}, "mechanism": "associative: the centre takes a new group, and the bond breaks afterwards", "lowest_path_found": [{"point": "the reactants' complex", "molecules": "Si₂C₄H₁₄O + OH⁻ + 3 H₂O", "free_energy_at_25_C_kJ_per_mol": {"ωB97M-V": 30.5, "PBE0-D3(BJ)": 31.5, "r²SCAN-D4": 28.7, "LC-ωPBE-D3(BJ)": 33.4, "ωB97M-V in C-PCM": 38.7}, "energy_without_thermal_terms_by_ωB97M-V_kJ_per_mol": -28.6, "centre": "Si3", "centre's_charge": 1.56, "centre's_neighbours": [{"atoms": "Si3–O6", "group": "O(Si), which leaves", "length_ang": 1.693, "bond_order": 0.67, "charge": -0.99, "hydrogen_bonds_accepted": 2}, {"atoms": "Si3–C2", "group": "CH₂(C)", "length_ang": 1.869, "bond_order": 0.82, "charge": -0.71, "angle_from_the_leaving_atom": 107}, {"atoms": "Si3–C4", "group": "CH₃", "length_ang": 1.86, "bond_order": 0.85, "charge": -0.9, "angle_from_the_leaving_atom": 107}, {"atoms": "Si3–C5", "group": "CH₃", "length_ang": 1.862, "bond_order": 0.84, "charge": -0.9, "angle_from_the_leaving_atom": 108}], "imaginary_modes_counted_as_real_per_cm": ["40i"]}, {"point": "saddle 1", "what": "Between the two ends of its descents, Si3–O9 forms.", "unstable_mode_per_cm": "110i", "that_mode_mostly_changes": ["Si3–O9"], "free_energy_at_25_C_kJ_per_mol": {"ωB97M-V": 70.1, "PBE0-D3(BJ)": 77.3, "r²SCAN-D4": 70.2, "LC-ωPBE-D3(BJ)": 79.7, "ωB97M-V in C-PCM": 68.5}, "energy_without_thermal_terms_by_ωB97M-V_kJ_per_mol": 1.2, "centre": "Si3", "centre's_charge": 1.52, "centre's_neighbours": [{"atoms": "Si3–O6", "group": "O(Si), which leaves", "length_ang": 1.756, "bond_order": 0.58, "charge": -1.03, "hydrogen_bonds_accepted": 0}, {"atoms": "Si3–C2", "group": "CH₂(C)", "length_ang": 1.889, "bond_order": 0.81, "charge": -0.68, "angle_from_the_leaving_atom": 98}, {"atoms": "Si3–C4", "group": "CH₃", "length_ang": 1.881, "bond_order": 0.83, "charge": -0.88, "angle_from_the_leaving_atom": 97}, {"atoms": "Si3–C5", "group": "CH₃", "length_ang": 1.883, "bond_order": 0.83, "charge": -0.88, "angle_from_the_leaving_atom": 99}, {"atoms": "Si3–O9", "group": "OH", "length_ang": 2.388, "bond_order": 0.19, "charge": -0.89, "hydrogen_bonds_accepted": 2, "angle_from_the_leaving_atom": 178}], "other_imaginary_modes_counted_as_real_per_cm": ["27i"]}, {"point": "intermediate 1", "what": "an adduct", "molecules": "Si₂C₄H₁₅O₂⁻ + 3 H₂O", "free_energy_at_25_C_kJ_per_mol": {"ωB97M-V": 65.4, "PBE0-D3(BJ)": 74.5, "r²SCAN-D4": 68.3, "LC-ωPBE-D3(BJ)": 75.9, "ωB97M-V in C-PCM": 63.8}, "energy_without_thermal_terms_by_ωB97M-V_kJ_per_mol": -10.0, "centre": "Si3", "centre's_charge": 1.51, "centre's_neighbours": [{"atoms": "Si3–O6", "group": "O(Si), which leaves", "length_ang": 1.858, "bond_order": 0.47, "charge": -1.05, "hydrogen_bonds_accepted": 0}, {"atoms": "Si3–C2", "group": "CH₂(C)", "length_ang": 1.904, "bond_order": 0.79, "charge": -0.67, "angle_from_the_leaving_atom": 93}, {"atoms": "Si3–C4", "group": "CH₃", "length_ang": 1.896, "bond_order": 0.82, "charge": -0.87, "angle_from_the_leaving_atom": 94}, {"atoms": "Si3–C5", "group": "CH₃", "length_ang": 1.894, "bond_order": 0.82, "charge": -0.87, "angle_from_the_leaving_atom": 88}, {"atoms": "Si3–O9", "group": "OH", "length_ang": 1.973, "bond_order": 0.39, "charge": -0.85, "hydrogen_bonds_accepted": 2, "angle_from_the_leaving_atom": 175}]}, {"point": "saddle 2", "what": "Between the two ends of its descents, Si3–O6 breaks.", "unstable_mode_per_cm": "103i", "that_mode_mostly_changes": ["Si3–O6"], "free_energy_at_25_C_kJ_per_mol": {"ωB97M-V": 67.4, "PBE0-D3(BJ)": 79.2, "r²SCAN-D4": 72.2, "LC-ωPBE-D3(BJ)": 79.9, "ωB97M-V in C-PCM": 67.6}, "energy_without_thermal_terms_by_ωB97M-V_kJ_per_mol": -9.0, "centre": "Si3", "centre's_charge": 1.5, "centre's_neighbours": [{"atoms": "Si3–O6", "group": "O(Si), which leaves", "length_ang": 2.26, "bond_order": 0.23, "charge": -1.05, "hydrogen_bonds_accepted": 1}, {"atoms": "Si3–C2", "group": "CH₂(C)", "length_ang": 1.888, "bond_order": 0.81, "charge": -0.68, "angle_from_the_leaving_atom": 89}, {"atoms": "Si3–C4", "group": "CH₃", "length_ang": 1.885, "bond_order": 0.84, "charge": -0.87, "angle_from_the_leaving_atom": 82}, {"atoms": "Si3–C5", "group": "CH₃", "length_ang": 1.885, "bond_order": 0.83, "charge": -0.88, "angle_from_the_leaving_atom": 84}, {"atoms": "Si3–O8", "group": "OH", "length_ang": 1.796, "bond_order": 0.55, "charge": -0.91, "hydrogen_bonds_accepted": 1, "angle_from_the_leaving_atom": 172}]}, {"point": "the products' complex", "molecules": "SiC₄H₁₂O + SiH₃O⁻ + 3 H₂O", "free_energy_at_25_C_kJ_per_mol": {"ωB97M-V": 2.2, "PBE0-D3(BJ)": 1.3, "r²SCAN-D4": -2.6, "LC-ωPBE-D3(BJ)": 6.5, "ωB97M-V in C-PCM": 5.2}, "energy_without_thermal_terms_by_ωB97M-V_kJ_per_mol": -65.2, "centre": "Si3", "centre's_charge": 1.57, "centre's_neighbours": [{"atoms": "Si3–O6", "group": "O(Si), which leaves", "length_ang": 3.671, "bond_order": 0, "charge": -1.05, "hydrogen_bonds_accepted": 3}, {"atoms": "Si3–C2", "group": "CH₂(C)", "length_ang": 1.877, "bond_order": 0.8, "charge": -0.71}, {"atoms": "Si3–C4", "group": "CH₃", "length_ang": 1.869, "bond_order": 0.83, "charge": -0.91}, {"atoms": "Si3–C5", "group": "CH₃", "length_ang": 1.866, "bond_order": 0.84, "charge": -0.9}, {"atoms": "Si3–O11", "group": "OH", "length_ang": 1.672, "bond_order": 0.74, "charge": -0.9, "hydrogen_bonds_accepted": 1}]}], "barrier": {"at_25_C_kJ_per_mol": {"ωB97M-V": 70.1, "PBE0-D3(BJ)": 79.2, "r²SCAN-D4": 72.2, "LC-ωPBE-D3(BJ)": 79.9, "ωB97M-V in C-PCM": 68.5}, "range_over_the_methods_kJ_per_mol": 11.4, "that_range_as_percent_of_ωB97M-V's_barrier": 16, "by_ωB97M-V_it_runs": "from the separate reactants to saddle 1", "its_parts_by_ωB97M-V_kJ_per_mol": {"energy_in_a_vacuum": -61.9, "the_continuum": 63.2, "zero_point_energy": 11.3, "thermal_enthalpy": -3.0, "minus_T_times_entropy": 60.5}, "the_same_rise_by_the_structures'_B3LYP-D4_kJ_per_mol": 83.7}, "rates": [{"celsius": 25, "barrier_by_ωB97M-V_kJ_per_mol": 70.1, "log10_of_the_rate_per_second_with_1_mol_per_L_of_etchant": {"ωB97M-V": 0.5, "PBE0-D3(BJ)": -1.1, "r²SCAN-D4": 0.1, "LC-ωPBE-D3(BJ)": -1.2, "ωB97M-V in C-PCM": 0.8}, "log10_of_the_dilute_rate_constant_from_the_separate_reactants_by_ωB97M-V_L_per_mol_s": 0.5}, {"celsius": 80, "barrier_by_ωB97M-V_kJ_per_mol": 81.2, "log10_of_the_rate_per_second_with_1_mol_per_L_of_etchant": {"ωB97M-V": 0.9, "PBE0-D3(BJ)": -0.5, "r²SCAN-D4": 0.5, "LC-ωPBE-D3(BJ)": -0.6, "ωB97M-V in C-PCM": 1.1}}], "net_reaction": {"about": "That bond's reaction with the neutral reagent, between separate molecules in the continuum with no explicit water, each at 1 mol/L but for water, which is pure. Against eight measured equilibria, ωB97M-V's net reactions are 28 kJ/mol (109%) too favourable for the four in which HF replaces a borate's OH, and 6 (47%) off on average for the rest.", "smiles": "CC[Si](C)(C)O[SiH3] + O >> CC[Si](C)(C)O + O[SiH3]", "free_energy_at_25_C_kJ_per_mol": {"ωB97M-V": 8.2, "PBE0-D3(BJ)": 9.1, "r²SCAN-D4": 7.6, "LC-ωPBE-D3(BJ)": 10.9, "CCSD(T)": 9.9, "ωB97M-V in C-PCM": 9.0}, "energy_without_thermal_terms_by_ωB97M-V_kJ_per_mol": 22.7}, "starts_in_the_search": 10553, "series": ["Si(CH₃)₂R–OSiH₃, in which what changes is the group R on the centre", "Si(C₂H₅)(CH₃)₂–OSiH₃ with each etchant"], "structures_ang": {"the separate cluster": ["C -1.824 -1.480 0.449", "C -1.328 -0.058 0.755", "Si 0.481 0.246 0.380", "C 0.918 2.033 0.685", "C 1.589 -0.900 1.342", "O 0.741 -0.093 -1.238", "Si 0.178 0.217 -2.743", "H -1.691 -1.732 -0.616", "H -2.895 -1.600 0.682", "H -1.273 -2.235 1.033", "H -1.922 0.684 0.191", "H -1.488 0.182 1.823", "H 0.768 2.293 1.746", "H 1.971 2.233 0.429", "H 0.285 2.703 0.079", "H 1.465 -0.734 2.426", "H 1.354 -1.956 1.130", "H 2.649 -0.728 1.091", "H 0.632 -0.861 -3.654", "H -1.307 0.268 -2.753", "H 0.697 1.518 -3.236"], "the reactants' complex": ["C -0.781 2.713 1.099", "C -0.359 2.654 -0.377", "Si 0.194 0.970 -0.970", "C 1.689 0.363 -0.045", "C 0.472 0.961 -2.811", "O -1.056 -0.121 -0.634", "Si -2.648 -0.260 -1.065", "O 0.702 -3.067 1.863", "O 3.154 -2.244 2.138", "O -0.854 -0.978 2.228", "O 0.030 -2.900 -0.669", "H 0.034 2.390 1.768", "H -1.070 3.733 1.401", "H -1.644 2.056 1.298", "H 0.475 3.356 -0.567", "H -1.187 2.994 -1.025", "H 2.541 1.035 -0.239", "H 1.511 0.342 1.041", "H 1.973 -0.651 -0.369", "H 0.759 -0.043 -3.162", "H -0.438 1.268 -3.353", "H 1.279 1.662 -3.081", "H -3.321 1.058 -0.970", "H -3.283 -1.220 -0.135", "H -2.755 -0.763 -2.456", "H 0.451 -3.874 2.334", "H 3.148 -1.399 1.665", "H 2.200 -2.590 2.049", "H -0.275 -1.802 2.129", "H -0.930 -0.638 1.320", "H 0.285 -3.021 0.303", "H -0.295 -1.985 -0.709"], "saddle 1": ["C 1.027 -1.024 -1.815", "C 0.037 -0.068 -1.131", "Si 0.695 0.690 0.469", "C 1.797 -0.350 1.584", "C -0.336 2.057 1.254", "O 1.968 1.665 -0.245", "Si 2.136 2.739 -1.449", "O -3.144 -2.617 -0.716", "O -0.986 -0.682 1.467", "O -3.301 -0.117 0.547", "O -0.787 -3.117 0.717", "H 1.989 -0.529 -2.030", "H 1.252 -1.896 -1.179", "H 0.635 -1.409 -2.771", "H -0.183 0.776 -1.813", "H -0.922 -0.577 -0.965", "H 1.738 -1.415 1.310", "H 2.851 -0.036 1.513", "H 1.484 -0.269 2.637", "H 0.120 3.048 1.101", "H -0.449 1.894 2.338", "H -1.350 2.078 0.824", "H 3.382 3.526 -1.243", "H 2.232 2.078 -2.781", "H 0.995 3.697 -1.515", "H -3.290 -1.713 -0.352", "H -0.916 -0.576 2.425", "H -2.305 -2.893 -0.279", "H -2.362 -0.297 0.946", "H -3.183 0.643 -0.041", "H -0.817 -2.136 1.049", "H -0.008 -3.168 0.146"], "intermediate 1": ["C -0.918 2.519 -0.311", "C -0.239 1.729 0.818", "Si 0.642 0.152 0.214", "C 1.745 -0.761 1.457", "C 0.304 -0.550 -1.512", "O 2.057 1.112 -0.512", "Si 3.015 2.316 -0.034", "O -2.937 -3.279 -1.249", "O -0.866 -0.952 0.845", "O -3.179 -0.623 -0.351", "O -0.607 -3.513 0.308", "H -1.391 3.447 0.054", "H -0.195 2.805 -1.093", "H -1.706 1.924 -0.803", "H 0.505 2.378 1.316", "H -0.984 1.481 1.592", "H 1.881 -1.806 1.128", "H 2.743 -0.312 1.570", "H 1.272 -0.804 2.452", "H -0.570 -1.212 -1.579", "H 1.189 -1.114 -1.853", "H 0.168 0.277 -2.228", "H 4.313 2.278 -0.770", "H 2.424 3.666 -0.285", "H 3.344 2.272 1.423", "H -3.111 -2.339 -1.019", "H -0.999 -0.841 1.797", "H -2.105 -3.472 -0.760", "H -2.282 -0.695 0.112", "H -3.053 0.048 -1.037", "H 0.199 -3.603 -0.221", "H -0.660 -2.528 0.534"], "saddle 2": ["C 0.088 2.111 2.389", "C 0.303 2.174 0.869", "Si 0.561 0.491 0.053", "C 0.123 -1.061 1.028", "C 0.731 0.566 -1.823", "O -1.651 0.437 -0.406", "Si -2.936 0.851 0.461", "O 2.316 0.300 0.385", "O 0.613 -3.178 -2.050", "O -1.765 -1.667 -1.949", "O 2.909 -2.057 -0.802", "H 0.922 1.597 2.895", "H -0.831 1.560 2.647", "H 0.002 3.116 2.838", "H 1.204 2.776 0.652", "H -0.538 2.700 0.390", "H -0.696 -0.859 1.733", "H -0.221 -1.860 0.356", "H 0.986 -1.438 1.598", "H -0.119 1.055 -2.316", "H 0.832 -0.447 -2.245", "H 1.650 1.116 -2.085", "H -2.994 0.211 1.816", "H -3.041 2.323 0.717", "H -4.216 0.464 -0.218", "H -0.173 -2.593 -1.958", "H 1.348 -2.721 -1.586", "H 2.859 0.985 -0.031", "H -1.744 -0.858 -1.336", "H -2.454 -2.240 -1.583", "H 3.190 -2.662 -0.101", "H 2.740 -1.191 -0.338"], "the products' complex": ["C 0.366 0.581 -2.510", "C 1.080 1.144 -1.272", "Si 1.461 -0.122 0.060", "C 2.041 0.748 1.609", "C 2.721 -1.360 -0.540", "O -2.009 0.307 1.179", "Si -2.296 1.812 0.677", "O -1.057 0.025 3.651", "O -3.373 -1.674 -0.063", "O -1.024 -2.704 -1.384", "O 0.086 -1.011 0.398", "H -0.625 0.174 -2.249", "H 0.941 -0.238 -2.974", "H 0.211 1.352 -3.283", "H 2.038 1.616 -1.561", "H 0.478 1.954 -0.823", "H 1.266 1.438 1.981", "H 2.952 1.338 1.412", "H 2.269 0.025 2.410", "H 3.674 -0.859 -0.781", "H 2.924 -2.123 0.230", "H 2.370 -1.877 -1.448", "H -2.327 1.932 -0.814", "H -3.612 2.337 1.162", "H -1.263 2.785 1.152", "H -0.103 0.160 3.550", "H -2.661 -2.097 -0.585", "H -2.905 -0.934 0.412", "H -0.933 -2.291 -2.256", "H -0.545 -2.090 -0.767", "H -1.421 0.138 2.725", "H -0.727 -0.484 0.700"]}, "run_times": ["search by a learned potential (OrbMol-v2) plus a model of solvation (32 atoms): 968 s on 32 vCPUs (AMD EPYC).", "convergence of saddles, with the descents to their ends, by B3LYP-D4 in C-PCM water, in PySCF, 3 runs (32 atoms): 681 to 1,739 s each on 8 vCPUs (AMD EPYC).", "relaxation of the lowest candidates by B3LYP-D4 in C-PCM water, in PySCF, 4 runs (32 atoms): 51 to 612 s each on 8 vCPUs (AMD EPYC, Intel Xeon).", "vibrations by B3LYP-D4 in C-PCM water, in PySCF, 5 runs (32 atoms): 568 to 725 s each on 32 vCPUs (AMD EPYC, Intel Xeon).", "def2-TZVPD single points in PySCF, in four functionals in SMD water, and in ωB97M-V also in C-PCM and a vacuum, 12 runs (3 to 32 atoms): 18 to 1,423 s each on 4 vCPUs (AMD EPYC, Intel Xeon).", "search by a learned potential (OrbMol-v2) plus a model of solvation, 3 runs (11 to 21 atoms): 25 to 370 s each on 16 vCPUs (AMD EPYC).", "relaxation of the lowest candidates by B3LYP-D4 in C-PCM water, in PySCF, 5 runs (3 to 21 atoms): 17 to 348 s each on 4 vCPUs (AMD EPYC).", "vibrations by B3LYP-D4 in C-PCM water, in PySCF, 2 runs (18 to 21 atoms): 185 to 337 s each on 16 vCPUs (AMD EPYC).", "vibrations by B3LYP-D4 in C-PCM water, in PySCF, 3 runs (3 to 11 atoms): 7 to 101 s each on 4 vCPUs (AMD EPYC).", "search by a learned potential (OrbMol-v2) plus a model of solvation, 2 runs (3 to 6 atoms): 10 to 18 s each on 4 vCPUs (AMD EPYC)."]}